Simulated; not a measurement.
{"formula": "UCuPN", "space_group": "P4/nmm", "property": "magnetic ground state among collinear orders", "method": {"name": "r²SCAN", "program": "dft", "known_error": "On compounds of Ce, Yb and the actinides in our tests, it told rightly whether a magnet has a net moment or is an antiferromagnet in 29 of 41, and gave moments to 30 of 43 that have no magnetic order. Its competing phases and elements may have used any of our builds. Put on one zero, their energies agreed within 0.13 meV per atom in nine of ten, but about one magnetic run in fifty ended in another state."}, "notes": ["The moments are spins alone, and a site's is that within a sphere whose radius is about 0.4 of its atom's shortest bond.", "The values with spin–orbit coupling rest on a further run, with no atom moved and the spins started along c. All the others leave it out. A small change in an actinide's spin doesn't show that the coupling matters little.", "The polarisation is averaged over about 0.1 eV.", "A partly filled 5f shell has several states in r²SCAN, and a calculation can end in one that is up to 0.1 eV per atom above the lowest, with another gap and another ranking of the magnetic orders. In our tests, r²SCAN's volumes for metals with moments on uranium ran from 4% too small to 7% too large. In our tests against measurement, r²SCAN bound U₂N₃ too strongly, by 0.12 to 0.15 eV per atom, though it had UN's formation energy right.", "The moments on uranium are the spins alone, without the orbital moment, which opposes the spin and is usually as large or larger. The real moments on uranium, and their order, may be quite different, and in many such metals they vanish.", "The fillings of the 5f orbitals in these states weren't compared, so some of the difference between them may not be a coupling of the spins.", "DFT can miss strong correlation in the 5f bands of uranium, so the real states at the Fermi level may be quite different.", "r²SCAN can give a metal moments that are too large, or that the real one lacks, and can choose the wrong order."], "caution": "Some of these results are doubtful; see the notes after them.", "values": {"magnetic_order": "ferromagnetic", "kind_of_order_is_decided_in_this_method": true, "net_moment_μB_per_formula_unit": 1.06, "magnetisation_T": 0.21, "site_moments_μB": {"U": 1.06, "Cu": -0.05, "P": -0.09, "N": -0.13}, "spin_polarisation_at_fermi_level_percent": 79, "with_spin_orbit": {"sizes_of_spin_moments_μB": {"U": 0.91}, "net_spin_moment_μB_per_formula_unit": 0.93}, "without_it_on_the_same_k_points": {"sizes_of_spin_moments_μB": {"U": 1.07}, "net_spin_moment_μB_per_formula_unit": 1.07}, "list_of_orders": [{"order": "parallel spins", "energy_meV_per_magnetic_atom": 0}, {"order": "spins opposed in none of the U–U pairs at 3.61 Å, none at 3.77 Å and all at 6.28 Å", "energy_meV_per_magnetic_atom": 36}, {"order": "spins opposed in 1/4 of the U–U pairs at 3.61 Å, 1/4 at 3.77 Å and 3/4 at 6.28 Å", "energy_meV_per_magnetic_atom": 50}, {"order": "spins opposed in all of the U–U pairs at 3.61 Å, none at 3.77 Å and none at 6.28 Å", "energy_meV_per_magnetic_atom": 64}]}, "structure": {"origin_choice": 2, "cell": {"a": 3.767, "c": 8.123}, "sites": [["U", "2c", 0.25, 0.25, 0.35], ["Cu", "2a", 0.75, 0.25, 0], ["P", "2c", 0.25, 0.25, 0.8255], ["N", "2b", 0.75, 0.25, 0.5]], "relaxed_in": "r²SCAN", "starting_structure": "a calculated one from the Alexandria database"}, "ground_state": {"method": "r²SCAN", "program": "dft", "energy_above_hull_meV_per_atom": 0}, "notes_on_the_results": {"notes": ["By their coarse meshes of k-points, the list's energies can be several meV off.", "This is the lowest state found from eight collinear starts. The list's distances and energies, per U, are from rougher runs with fewer k-points, on the structure relaxed from parallel spins. With the two compared states relaxed and with the full k-points, the best other state lies 34 meV per U higher. The list leaves out further states, from +78 up."]}}